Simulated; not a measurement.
{"formula": "Nb7Ru6B8", "space_group": "P6/m", "property": "electric field gradients and quadrupole couplings", "method": {"name": "r²SCAN", "program": "dft", "known_error": "In our tests on 74 crystals, 83 quadrupole couplings of various elements lay typically 10% from the measured ones, and within 25% four times in five, though small ones can be far off."}, "notes": ["The gradients are for atoms at rest. Vzz is the tensor's principal value of largest size. A coupling is the size of eQVzz/h, for the isotope's tabulated quadrupole moment Q (Stone, IAEA, INDC(NDS)-0833, 2021). A site's number counts its element's sites in the structure's order."], "caution": "Some of these results are doubtful; see the notes after them.", "values": {"sites": {"Nb1": {"Vzz_1e21_V_per_m2": -4.36, "asymmetry": 0.0, "isotope": "93Nb", "quadrupole_coupling_size_MHz": 33.8, "highest_NQR_line_MHz": 5.63}, "Nb2": {"Vzz_1e21_V_per_m2": 3.58, "asymmetry": 0.47, "isotope": "93Nb", "quadrupole_coupling_size_MHz": 27.7, "highest_NQR_line_MHz": 4.53}, "Ru": {"Vzz_1e21_V_per_m2": 7.39, "asymmetry": 0.92, "isotope": "101Ru", "quadrupole_coupling_size_MHz": 82.2, "highest_NQR_line_MHz": 22.0}, "B1": {"Vzz_1e21_V_per_m2": -0.14, "asymmetry": 0.0, "Vzz_axis": "along c", "isotope": "11B", "quadrupole_coupling_size_MHz": 0.14, "highest_NQR_line_MHz": 0.07}, "B2": {"Vzz_1e21_V_per_m2": 0.28, "asymmetry": 0.75, "Vzz_axis": "at right angles to c", "isotope": "11B", "quadrupole_coupling_size_MHz": 0.275, "highest_NQR_line_MHz": 0.15}}}, "structure": {"cell": {"a": 9.548, "c": 3.111}, "sites": [["Nb", "1a", 0, 0, 0], ["Nb", "6j", 0.0863, 0.3629, 0], ["Ru", "6k", 0.1543, 0.6404, 0.5], ["B", "2c", "1/3", "2/3", 0], ["B", "6k", 0.0653, 0.8467, 0.5]], "relaxed_in": "r²SCAN", "starting_structure": "a calculated one from the Materials Project"}, "ground_state": {"method": "r²SCAN", "program": "dft", "energy_above_hull_meV_per_atom": 0, "magnetic_order": "none"}, "notes_on_the_results": {"notes": ["By Löwdin's projections, B1's p orbital along the axis of Vzz holds 0.85 electrons, and the two across it 0.89 each on average; B2's p orbital along the axis of Vzz holds 0.88 electrons, and the two across it 0.87 each on average. These counts move charge from anions to cations, so they compare only between sites with like neighbours, and to about 0.03 electron. In our tests an imbalance of under 0.2 electron followed the gradient poorly.", "At Nb1, Nb2 and Ru, a coarser mesh of k-points may change the gradient by up to a quarter, or by 0.04 × 10²¹ V/m² where it is small.", "Where the asymmetry is near 1, Vzz's sign and axis say little."]}, "run_times": {"this_property": ["r²SCAN single point with electric field gradients, 2 runs (21 atoms): 8 s (432 k-points) and 13 s (980 k-points) on 16 vCPUs (AMD EPYC).", "r²SCAN single point (21 atoms, 432 k-points): 12 s on 16 vCPUs (AMD EPYC).", "Together these used 8.8 vCPU-minutes."]}}